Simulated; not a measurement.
{"formula": "Ti5Ga3", "space_group": "I4/mcm", "property": "Raman spectrum", "method": {"name": "harmonic modes at Γ, from force constants by displacements in r²SCAN", "program": "The DFT code, with our own scripts for the modes and their symmetries", "known_error": "In our tests on 8 metals, half of 23 measured Raman lines were met within 2.1%, but three were 13 to 15% off."}, "notes": ["The lines' areas aren't calculated.", "The magnetic order has less symmetry than the atoms, and the modes are averaged over its domains, so any splitting that it causes is left out.", "Scattering by magnons is left out.", "The k-points can move a metal's low modes far: in our tests a denser mesh raised one by half in one metal, and made a large imaginary one real in another.", "The remaining notes are on the crystal's structure and ground state.", "r²SCAN can give a metal moments that are too large, or that the real one lacks, and can choose the wrong order."], "caution": "Some of these results are doubtful; see the notes after them.", "values": {"lines_allowed_by_symmetry": 15, "strongest_line_cm-1": null, "strongest_line_percent_of_area": null, "strongest_line_efficiency_1e-9_per_cm_per_sr": null, "total_efficiency_1e-9_per_cm_per_sr": null, "lines": [{"frequency_cm-1": 108, "symmetry": "Eg", "kinetic_energy_and_motion": "Ga 65%, Ti 35%"}, {"frequency_cm-1": 125, "symmetry": "B1g", "kinetic_energy_and_motion": "Ga 67%, Ti 33%"}, {"frequency_cm-1": 151, "symmetry": "Eg", "kinetic_energy_and_motion": "Ga 60%, Ti 40%"}, {"frequency_cm-1": 162, "symmetry": "A1g", "kinetic_energy_and_motion": "Ga 60%, Ti 40%"}, {"frequency_cm-1": 168, "symmetry": "B2g", "kinetic_energy_and_motion": "Ti 54%, Ga 46%"}, {"frequency_cm-1": 179, "symmetry": "Eg", "kinetic_energy_and_motion": "Ti 70%, Ga 30%"}, {"frequency_cm-1": 202, "symmetry": "B2g", "kinetic_energy_and_motion": "Ti 67%, Ga 33%"}, {"frequency_cm-1": 203, "symmetry": "B1g", "kinetic_energy_and_motion": "Ti 100%"}, {"frequency_cm-1": 217, "symmetry": "Eg", "kinetic_energy_and_motion": "Ti 71%, Ga 29%"}, {"frequency_cm-1": 225, "symmetry": "A1g", "kinetic_energy_and_motion": "Ti 96%"}, {"frequency_cm-1": 250, "symmetry": "B1g", "kinetic_energy_and_motion": "Ti 67%, Ga 33%"}, {"frequency_cm-1": 253, "symmetry": "Eg", "kinetic_energy_and_motion": "Ti 85%"}, {"frequency_cm-1": 260, "symmetry": "B2g", "kinetic_energy_and_motion": "Ti 98%"}, {"frequency_cm-1": 275, "symmetry": "A1g", "kinetic_energy_and_motion": "Ti 64%, Ga 36%"}, {"frequency_cm-1": 295, "symmetry": "B2g", "kinetic_energy_and_motion": "Ti 80%, Ga 20%"}], "optical_modes_by_where_symmetry_allows_them": {"Raman": "3A1g + 3B1g + 4B2g + 5Eg", "infrared": "3A2u + 7Eu", "neither Raman nor infrared": "A1u + 4A2g + 2B1u + B2u"}}, "structure": {"cell": {"a": 10.221, "c": 4.963}, "sites": [["Ti", "4b", 0, 0.5, 0.25], ["Ti", "16k", 0.0783, 0.2233, 0], ["Ga", "4a", 0, 0, 0.25], ["Ga", "8h", 0.1633, 0.6633, 0]], "relaxed_in": "r²SCAN", "starting_structure": "a calculated one from the Materials Project"}, "ground_state": {"method": "r²SCAN", "program": "dft", "energy_above_hull_meV_per_atom": 0, "magnetic_order": "antiferromagnetic", "kind_of_order_is_decided_in_this_method": false}, "notes_on_the_results": {"notes": ["In r²SCAN the crystal has no gap, so any laser would be in resonance.", "Its harmonic spectrum, by frozen waves, isn't settled, since shifts of the atoms by about 0.003 Å changed the energy or the moments by more than harmonic forces allow. So its stability isn't known, and the same may have spoilt the numbers here.", "The remaining notes are on the crystal's structure and ground state.", "Learned potentials relaxed some other structures of this formula and put them higher, and DFT didn't calculate them, so one may still be lower.", "The magnetic order is undecided, since the lowest states are too close to rank with confidence.", "In its magnetic order, a distortion shifts atoms by up to 0.01 Å, which is averaged out in the structure that is given."]}, "run_times": {"this_property": ["r²SCAN finite-difference Γ-point phonons with their ground state (32 atoms, 180 k-points, spin-polarised): 2.8 h on 16 vCPUs (AMD EPYC)."]}}